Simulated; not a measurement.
{"formula": "(UO2)2(C2O4)(OH)2·2H2O", "space_group": "P-1", "property": "Seebeck coefficient against doping and temperature", "of": {"carriers": "holes"}, "method": {"name": "Boltzmann equation at a constant relaxation time, on HSE06's bands with spin–orbit coupling, as our own script fitted them to its levels and r²SCAN's", "program": "The DFT code and BoltzTraP2 26.3.1", "known_error": "In our only tests with gaps over 1 eV in r²SCAN, on three oxides and TiCoSb, whose gaps reach 2.2 eV, it fell short of all 14 measured coefficients, typically by a third."}, "notes": ["BoltzTraP2 interpolated the bands from 247 k-points that symmetry leaves distinct, and misses further points near the edges by about 1 meV.", "Each mass is that of one parabolic band with as many holes and the same conductivity or Seebeck coefficient.", "While one sign of carrier conducts, the coefficient depends on how the relaxation time changes with energy, and not on its length. The second set of values has scattering in proportion to the density of states, which in doped crystals missed measurements by more, nearly always falling short, and sometimes had the wrong sign.", "The highest power factor is sought among the dopings of 10¹⁷ to 10²¹ per cm³ that give the coefficient the carriers' own sign, and leave the Fermi level within 0.5 eV of the gap.", "Doping only moves the Fermi level in the static crystal's bands, which is crude at 10²¹ per cm³. Phonon drag and polarons are left out, and whether the crystal can be so doped or so heated isn't calculated.", "The remaining notes are on the crystal's structure and ground state.", "Where empty 5f levels set the gap, that in r²SCAN+rVV10 can be far narrower than a hybrid functional's, and we haven't tested it against measurement.", "With spin–orbit coupling a gap in r²SCAN+rVV10 is usually too narrow, so it needn't be nearer the real one than the gap without."], "caution": "Some of these results are doubtful; see the notes after them.", "values": {"net_doping_per_cm3": [1e+18, 1e+19, 1e+20, 1e+21], "seebeck_coefficient_microvolt_per_K": {"300 K": [683, 485, 291, 119], "600 K": [748, 549, 351, 152], "900 K": [765, 566, 368, 163]}, "seebeck_coefficient_with_scattering_by_density_of_states_microvolt_per_K": {"300 K": [609, 411, 218, 66], "600 K": [701, 503, 306, 118], "900 K": [736, 538, 340, 141]}, "seebeck_coefficient_by_axis_microvolt_per_K": {"best conducting": {"300 K": [693, 495, 301, 129], "600 K": [755, 557, 358, 158], "900 K": [769, 571, 372, 166]}, "second": {"300 K": [648, 450, 254, 70], "600 K": [708, 509, 311, 110], "900 K": [734, 536, 337, 134]}, "third": {"300 K": [646, 448, 252, 73], "600 K": [714, 516, 318, 122], "900 K": [750, 551, 353, 155]}}, "conductivity_over_relaxation_time_1e18_per_ohm_m_s": {"300 K": [0.0088, 0.088, 0.86, 7.3], "600 K": [0.0062, 0.062, 0.61, 5.3], "900 K": [0.0045, 0.045, 0.45, 3.9]}, "conductivity_over_relaxation_time_by_axis_1e18_per_ohm_m_s": {"best conducting": {"300 K": [0.021, 0.21, 2.0, 18], "600 K": [0.016, 0.16, 1.5, 14], "900 K": [0.012, 0.12, 1.2, 10]}, "second": {"300 K": [0.0043, 0.043, 0.41, 2.6], "600 K": [0.0022, 0.022, 0.21, 1.6], "900 K": [0.0014, 0.014, 0.13, 1.0]}, "third": {"300 K": [0.0015, 0.015, 0.14, 0.89], "600 K": [0.00077, 0.0077, 0.075, 0.56], "900 K": [0.0005, 0.005, 0.049, 0.4]}}, "fermi_level_below_the_valence_band_top_eV": {"300 K": [-0.14, -0.08, -0.02, 0.06], "600 K": [-0.35, -0.23, -0.11, 0.03], "900 K": [-0.57, -0.39, -0.21, -0.01]}, "conductivity_mass_in_electron_masses": {"300 K": [3.2, 3.2, 3.3, 3.9], "600 K": [4.6, 4.6, 4.6, 5.3], "900 K": [6.2, 6.2, 6.3, 7.1]}, "seebeck_mass_in_electron_masses": {"300 K": [4.3, 4.3, 4.4, 4.5], "600 K": [3.6, 3.6, 3.5, 3.1], "900 K": [2.7, 2.7, 2.7, 2.3]}, "highest_power_factor_over_relaxation_time_1e10_W_per_m_K2_s": {"300 K": 11, "600 K": 13, "900 K": 11}, "doping_at_that_power_factor_per_cm3": {"300 K": 6e+20, "600 K": 6e+20, "900 K": 7e+20}, "seebeck_coefficient_at_that_power_factor_microvolt_per_K": {"300 K": 156, "600 K": 192, "900 K": 198}, "gap_of_these_bands_eV": 4.06}, "structure": {"cell": {"a": 5.465, "b": 6.027, "c": 7.703, "alpha": 85.43, "beta": 90.59, "gamma": 83.55}, "sites": [["U", "2i", 0.1363, 0.1539, 0.297], ["H", "2i", 0.0304, 0.647, 0.3149], ["H", "2i", 0.1453, 0.3984, 0.8478], ["H", "2i", 0.2955, 0.7498, 0.4993], ["C", "2i", 0.476, 0.1156, 0.9511], ["O", "2i", 0.0221, 0.467, 0.7601], ["O", "2i", 0.1151, 0.9165, 0.8276], ["O", "2i", 0.1251, 0.8038, 0.4651], ["O", "2i", 0.3282, 0.2576, 0.0205], ["O", "2i", 0.3797, 0.2402, 0.4232], ["O", "2i", 0.4165, 0.854, 0.189]], "relaxed_in": "r²SCAN+rVV10", "starting_structure": "a measured one from the Crystallography Open Database"}, "ground_state": {"method": "r²SCAN+rVV10", "program": "dft", "energy_above_hull_meV_per_atom": 43, "magnetic_order": "none"}, "notes_on_the_results": {"notes": ["The bands are r²SCAN's, corrected by a fit to HSE06's own levels at 40 k-points. Near the edges the fit misses a point that is left out of it by about 4 meV, on average.", "The bands have a gap of 4.06 eV, against a gap of 2.27 eV in r²SCAN with spin–orbit coupling. HSE06 places f bands only roughly, so these results would be unreliable if the narrow f bands of U lay near a band edge, which this calculation doesn't tell.", "Within 0.3 eV of their top, the valence bands have maxima at the zone-boundary point k = (0.5, 0.5, 0.5) (one valley). Here k is in the reciprocal axes of the conventional cell. Valleys with a barrier of under 15 meV between them count as one.", "The values without an axis are for grains of all orientations side by side. In so low a symmetry the axes are the conductivity's principal ones, which are found anew at each doping and temperature. It can conduct under 5% as well along the third as it does at best, so the coefficient there is of little use."]}, "run_times": {"this_property": ["r²SCAN single point (22 atoms, 36 k-points): 12 s on 4 vCPUs (AMD EPYC).", "r²SCAN single point (22 atoms, 168 k-points): 15 s on 16 vCPUs (AMD EPYC).", "r²SCAN single point with band energies, 3 runs (22 atoms, 36 k-points): from 8 s (bands at 30 k-points) to 13 s (bands at 145 k-points) on 16 vCPUs (AMD EPYC), summing to 31 s.", "r²SCAN+SOC single point with band energies, 5 runs (22 atoms, 36 k-points): from 13 s (bands at 10 k-points) to 73 s (bands at 101 k-points) on 16 vCPUs, summing to 3.1 min.", "Gaussian-process model of a hybrid's correction to the bands, 3 runs: 2 s each on 4 vCPUs (AMD EPYC), summing to 6 s.", "HSE06+SOC single point with band energies, 2 runs (22 atoms, 18 k-points, light settings): 12 min (bands at 12 k-points) and 25 min (bands at 18 k-points) on 16 vCPUs.", "BoltzTraP2, band interpolation and Boltzmann transport (22 atoms, 15 bands, 247 irreducible k-points): 4 s on 4 vCPUs (AMD EPYC).", "BoltzTraP2, band interpolation and search for valleys (22 atoms, 15 bands, 247 irreducible k-points): 2 s on 4 vCPUs (AMD EPYC).", "Together these used 11 vCPU-hours."]}}